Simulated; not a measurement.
{"material": "amorphous Sb₄₆Te₅₄", "family": "infrared chalcogenide glasses", "design": {"base": "Te", "second": "Sb", "second_percent": 46, "third": null, "third_percent": 0, "fourth": null, "fourth_percent": 0}, "nominal_atomic_percent": {"Sb": 46.0, "Te": 54.0}, "method": "One cell of this glass, which learned potentials quenched from the melt and DFT then relaxed. One cell's values scatter about the glass's. The melts were cooled under a load, which was chosen to bring six trial glasses near their measured densities. So fast a quench leaves more disorder than a real glass has, and the composition may really crystallise or unmix. The cells were relaxed in r²SCAN+rVV10 at one k-point, without spin, first by VASP and then more tightly by our DFT code, which moved this cell's atoms by up to 0.71 Å. The density, the neighbours, the spectrum and HSE06's levels are our DFT code's, of the cells as it left them. The moduli, the formation energy and any dielectric constant are VASP's, of the cells as VASP had left them. A cell counts as relaxed if no force is over 0.15 eV/Å. A learned potential proposes how the ions follow a strain or a field, and directions in which it slides are pinned. That can leave one cell's modulus a fifth too high. The moduli are Voigt's averages, an upper bound. Neighbours are counted within 0.4 Å of the sum of their covalent radii but not across four-membered rings, and their means are over the atoms. The mean bond length averages each kind of bond's median. The formation energy is from the elements' crystals and molecules, whose runs had their own cutoff and k-meshes, with no correction. The electrons' responses are plain r²SCAN's. The spectrum is our DFT code's, of independent electrons on a 2×2×2 mesh, with the empty bands raised by HSE06's shift. Tauc's line is fitted where α is 100,000 to 400,000 per cm. The index is at 1550 nm, from that spectrum alone. The index leaves out the defects' absorption, below the Tauc gap or under 0.25 eV in r²SCAN. A nearly gapless cell's index can be a fifth from the others'. In plain r²SCAN this cell's gap is 0.38 eV at Γ, but it has none on the spectrum's mesh, so a gap at Γ overstates its band gap.", "check_against_measurements": {"summary": "Against measurements on chalcogenide films and glasses, this method's mean error, and its root-mean-square error in a change, were: density 3% low and 4% (32 cases, and 1 with no value); Young's modulus 14% low and 20% (32 cases); index 7% high and 11% (18 cases); dielectric constant κ 4% high and 24% (8 cases, and 2 with no value); Tauc gap 22% low and 29% (27 cases). Over amorphous materials of all sorts, they were 1% high and 2% for 50 bond lengths, and 1% high and 13% for 53 coordination numbers. Between like materials the Tauc gap did no better than predicting no change. There were too few cases to judge dielectric constant κ. No formation energy or thermal conductivity was compared. The check didn't have our DFT code's relaxation, spectra and levels, so the errors with those are untested.", "properties": {"density": {"bar": "met", "least_change_taken_as_resolved": "10%"}, "Young's modulus": {"bar": "missed, with an error in a change of 20%, against a bar of 13% and 44% for predicting no change", "least_change_taken_as_resolved": "22%"}, "refractive index": {"bar": "missed, with an error in a change of 11%, against a bar of 3.5% and 22% for predicting no change", "least_change_taken_as_resolved": "13%"}, "mean bond length": {"bar": "missed, with an error in a change of 2.7% among films, against a bar of 2% and 22% for predicting no change", "least_change_taken_as_resolved": "4%"}, "mean coordination number": {"bar": "missed, with an error in a change of 13% (15% among films), against a bar of 10% and 69% for predicting no change", "least_change_taken_as_resolved": "17%"}}, "failed": {"Tauc gap, between like materials": "an error in a change of 29%, against a bar of 9% and 24% for predicting no change"}}, "atoms_in_the_cell": {"Sb": 46, "Te": 54}, "density_g_per_cm3": 5.876, "youngs_modulus_gpa": null, "mean_coordination": 2.76, "mean_bond_length_angstrom": 2.899, "formation_energy_ev_per_atom": 0.014, "refractive_index": 5.225, "tauc_gap_ev": 0.556, "bulk_modulus_gpa": null, "shear_modulus_gpa": null, "hse06_gap_between_levels_at_gamma_ev": 0.571, "failures": ["It gave no response to a field. As VASP had left it, its gap in r²SCAN is under 0.25 eV, which is too narrow for a finite field."], "structure_from_the_learned_potential": {"cubic_cell_side_angstrom": 15.008, "positions_angstrom": {"Sb": [[9.371, 1.235, 4.598], [8.143, 9.165, 13.175], [11.787, 4.57, 1.845], [2.615, 10.836, 7.746], [11.63, 2.038, 8.022], [0.266, 12.008, 12.19], [3.109, 2.666, 6.303], [4.136, 7.448, 10.872], [2.391, 9.493, 11.848], [7.931, 5.701, 0.554], [13.269, 8.951, 5.673], [4.606, 8.245, 6.638], [14.834, 13.948, 1.233], [13.661, 11.331, 1.806], [0.025, 3.967, 14.61], [5.89, 2.253, 2.619], [3.576, 6.862, 4.219], [1.069, 13.3, 7.968], [4.812, 11.069, 1.865], [3.502, 14.608, 7.074], [3.614, 3.207, 12.516], [7.172, 2.125, 13.307], [11.219, 9.707, 10.419], [4.092, 11.365, 10.172], [10.615, 12.068, 1.32], [0.324, 4.796, 10.561], [10.218, 11.539, 5.589], [1.971, 12.663, 14.866], [7.435, 14.67, 9.868], [11.304, 13.165, 8.305], [10.081, 13.374, 12.377], [8.386, 6.967, 6.927], [8.645, 5.639, 4.354], [1.302, 8.695, 0.031], [10.858, 5.962, 12.223], [6.054, 3.143, 6.598], [5.914, 4.697, 4.207], [14.968, 7.301, 2.145], [0.265, 1.034, 11.823], [7.904, 0.206, 0.564], [12.104, 5.942, 8.472], [1.852, 10.731, 2.068], [3.758, 14.021, 4.198], [5.407, 1.692, 9.583], [4.393, 7.552, 14.972], [0.265, 3.511, 3.782]], "Te": [[10.842, 10.638, 13.199], [4.963, 0.39, 12.137], [8.985, 2.526, 2.095], [0.137, 1.205, 5.87], [10.629, 14.739, 14.92], [9.221, 13.388, 3.451], [13.027, 11.748, 5.149], [2.043, 13.792, 10.589], [7.142, 9.193, 5.711], [13.599, 11.476, 9.786], [9.378, 3.69, 6.236], [0.592, 9.176, 8.964], [13.017, 5.158, 4.381], [9.845, 7.816, 15.007], [1.898, 5.665, 12.882], [13.954, 3.822, 7.874], [1.116, 13.065, 3.951], [8.987, 7.605, 10.814], [13.365, 3.262, 12.173], [13.935, 9.987, 14.25], [5.992, 9.259, 9.692], [6.595, 0.583, 5.093], [13.373, 2.263, 1.506], [12.461, 0.501, 5.651], [5.038, 11.467, 4.618], [1.426, 8.831, 4.399], [5.802, 5.927, 7.858], [6.512, 6.607, 13.271], [1.729, 5.211, 5.8], [7.732, 11.317, 0.506], [10.275, 4.298, 9.9], [2.148, 2.641, 9.914], [9.711, 9.837, 3.297], [9.247, 11.744, 9.705], [5.57, 12.924, 7.885], [2.354, 6.865, 8.743], [13.597, 14.034, 13.362], [9.516, 3.928, 14.002], [1.829, 5.204, 1.778], [9.17, 14.977, 7.583], [13.158, 6.248, 14.958], [5.142, 3.788, 0.133], [10.909, 9.055, 7.26], [5.915, 8.149, 2.243], [4.537, 10.121, 13.665], [9.274, 1.205, 11.489], [6.343, 3.979, 10.854], [3.075, 1.983, 3.522], [7.364, 12.999, 13.324], [11.896, 8.131, 3.298], [1.831, 1.527, 14.158], [4.257, 13.881, 0.931], [13.264, 7.233, 10.739], [12.615, 0.151, 9.892]]}}, "structure_relaxed_by_dft": {"cubic_cell_side_angstrom": 15.226, "positions_angstrom": {"Sb": [[9.201, 1.264, 4.553], [8.389, 9.328, 13.314], [11.902, 4.544, 1.819], [2.751, 10.996, 7.955], [11.826, 1.963, 8.272], [0.184, 12.067, 12.232], [3.004, 2.818, 6.461], [4.283, 7.6, 11.072], [2.529, 9.632, 12.039], [8.253, 5.898, 0.485], [13.248, 8.609, 6.157], [4.741, 8.361, 6.702], [14.913, 14.075, 0.818], [13.892, 11.39, 1.538], [15.15, 4.044, 14.803], [5.778, 2.475, 2.538], [3.624, 7.1, 4.261], [1.183, 13.413, 8.151], [4.901, 11.422, 1.874], [3.577, 14.81, 7.27], [3.632, 3.336, 12.892], [7.271, 2.127, 13.453], [11.399, 9.809, 10.512], [4.213, 11.506, 10.401], [10.859, 12.172, 1.285], [0.307, 4.899, 10.766], [10.966, 11.891, 5.46], [2.033, 12.834, 14.905], [7.486, 14.872, 9.9], [11.383, 13.347, 8.505], [10.095, 13.604, 12.586], [8.484, 6.988, 6.86], [8.626, 5.627, 4.299], [1.302, 8.802, 0.241], [11.193, 5.909, 12.315], [5.895, 3.289, 6.679], [5.868, 4.792, 4.264], [15.042, 7.589, 2.405], [0.319, 1.045, 11.85], [7.909, 0.158, 0.437], [12.308, 5.862, 8.438], [1.82, 11.044, 1.969], [3.746, 14.241, 4.378], [5.41, 1.707, 9.809], [4.48, 7.7, 0.047], [0.333, 3.769, 3.769]], "Te": [[11.084, 10.889, 13.357], [5.17, 0.323, 12.318], [8.817, 2.559, 2.062], [0.146, 0.716, 5.322], [10.661, 14.939, 15.137], [11.298, 13.932, 3.389], [13.715, 11.253, 5.334], [2.044, 13.976, 10.807], [7.295, 9.276, 5.77], [13.852, 11.579, 9.843], [9.591, 3.636, 6.047], [0.764, 9.252, 9.025], [13.086, 5.196, 4.362], [10.056, 8.05, 15.209], [1.945, 5.738, 13.083], [14.176, 3.704, 8.118], [0.969, 13.503, 4.02], [9.198, 7.708, 11.065], [13.574, 3.401, 12.377], [14.139, 9.949, 14.314], [6.151, 9.434, 9.906], [6.449, 0.758, 5.118], [13.618, 2.337, 1.481], [12.726, 0.26, 6.081], [5.145, 11.762, 4.635], [1.406, 8.962, 4.509], [5.917, 6.09, 7.954], [6.643, 6.847, 13.591], [1.741, 5.359, 5.913], [7.836, 11.5, 0.729], [10.442, 4.356, 9.987], [2.188, 2.703, 10.224], [9.95, 10.169, 3.42], [9.341, 11.913, 9.946], [5.721, 13.16, 8.051], [2.529, 6.957, 8.935], [13.716, 14.082, 13.409], [9.703, 4.069, 14.095], [1.633, 5.469, 1.88], [9.325, 15.194, 7.658], [13.284, 6.284, 0.027], [4.909, 4.241, 0.329], [10.932, 9.376, 7.533], [5.892, 8.376, 2.379], [4.595, 10.267, 13.93], [9.317, 1.27, 11.718], [6.26, 4.051, 11.007], [2.938, 2.085, 3.675], [7.408, 13.099, 13.664], [11.669, 7.875, 3.854], [1.746, 1.471, 14.285], [4.225, 14.158, 0.877], [13.479, 7.311, 10.587], [12.544, 0.056, 10.269]]}}, "structure_as_vasp_had_left_it": {"cubic_cell_side_angstrom": 15.22, "positions_angstrom": {"Sb": [[9.265, 1.313, 4.638], [8.449, 9.392, 13.328], [11.896, 4.58, 1.797], [2.78, 10.94, 7.967], [11.876, 1.925, 8.15], [0.214, 12.087, 12.298], [3.012, 2.807, 6.378], [4.257, 7.554, 11.116], [2.519, 9.622, 12.067], [8.219, 5.949, 0.513], [13.31, 8.776, 5.998], [4.685, 8.317, 6.818], [14.818, 14.068, 0.951], [13.752, 11.393, 1.644], [15.177, 4.052, 14.769], [5.838, 2.44, 2.586], [3.554, 7.092, 4.339], [1.236, 13.399, 8.176], [4.831, 11.352, 1.974], [3.614, 14.826, 7.321], [3.647, 3.315, 12.863], [7.341, 2.215, 13.476], [11.429, 9.787, 10.486], [4.257, 11.468, 10.412], [10.783, 12.115, 1.217], [0.342, 4.873, 10.724], [10.562, 11.772, 5.451], [1.956, 12.839, 15.026], [7.52, 14.864, 9.957], [11.404, 13.332, 8.401], [10.105, 13.648, 12.512], [8.463, 7.029, 6.927], [8.642, 5.686, 4.338], [1.313, 8.882, 0.25], [11.255, 5.862, 12.221], [5.91, 3.285, 6.665], [5.877, 4.821, 4.261], [15.039, 7.53, 2.329], [0.358, 1.027, 11.851], [7.963, 0.182, 0.48], [12.356, 5.851, 8.347], [1.871, 11.037, 2.108], [3.747, 14.236, 4.383], [5.497, 1.75, 9.798], [4.476, 7.716, 0.033], [0.292, 3.686, 3.725]], "Te": [[11.113, 10.933, 13.309], [5.103, 0.5, 12.359], [8.943, 2.525, 2.101], [0.234, 0.685, 5.564], [10.679, 14.914, 15.101], [10.586, 13.85, 3.409], [13.388, 11.497, 5.238], [2.126, 13.934, 10.842], [7.226, 9.309, 5.847], [13.883, 11.576, 9.859], [9.539, 3.726, 6.152], [0.737, 9.254, 9.039], [13.118, 5.217, 4.343], [10.064, 8.081, 0.046], [1.861, 5.77, 13.074], [14.22, 3.67, 8.053], [0.981, 13.424, 4.018], [9.251, 7.672, 11.058], [13.599, 3.348, 12.346], [14.115, 10.008, 14.368], [6.175, 9.347, 9.955], [6.51, 0.703, 5.086], [13.592, 2.34, 1.498], [12.737, 0.335, 5.848], [4.97, 11.69, 4.757], [1.324, 8.935, 4.549], [5.898, 6.012, 7.994], [6.663, 6.905, 13.569], [1.709, 5.336, 5.904], [7.813, 11.468, 0.486], [10.491, 4.327, 9.894], [2.235, 2.691, 10.18], [9.815, 10.049, 3.277], [9.401, 11.887, 9.878], [5.757, 13.156, 8.098], [2.506, 6.927, 8.955], [13.743, 14.14, 13.435], [9.697, 4.115, 14.126], [1.677, 5.415, 1.871], [9.292, 15.187, 7.697], [13.319, 6.291, 15.194], [5.128, 4.114, 0.192], [10.961, 9.257, 7.502], [5.919, 8.344, 2.352], [4.574, 10.293, 13.956], [9.378, 1.314, 11.691], [6.414, 4.054, 11.085], [3.006, 2.079, 3.577], [7.395, 13.188, 13.543], [11.684, 7.912, 3.76], [1.791, 1.482, 14.289], [4.183, 14.139, 0.967], [13.492, 7.267, 10.565], [12.647, 0.023, 10.135]]}}, "notes_on_the_results": {"why_null": "Values of youngs_modulus_gpa, bulk_modulus_gpa and shear_modulus_gpa that aren't known to be sound are left out."}, "run_times": ["melt and quench on a learned NEP in LAMMPS, and an anneal on PET-MAD-S 1.6, 6 runs (100 atoms): 1,187 to 1,518 s each on 4 vCPUs (AMD EPYC).", "r²SCAN+rVV10 relaxation in our DFT code, 6 runs (100 atoms): 64 to 255 s each on 8 vCPUs (AMD EPYC).", "r²SCAN optical spectrum and HSE06 levels in our DFT code, 6 runs (100 atoms): 132 to 226 s each on 16 vCPUs (AMD EPYC)."]}